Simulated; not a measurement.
{"formula": "CdBr2", "space_group": "P6_3mc", "property": "relaxed structure and formation energy", "method": {"name": "r²SCAN+rVV10", "program": "dft", "known_error": "On layered crystals in our tests, it missed measured formation enthalpies by 0.08 eV per atom and volumes by 1.9% on average. Its competing phases and elements may have used one too. Put on one zero, their energies agreed within 0.13 meV per atom in nine of ten, but about one magnetic run in fifty ended in another state."}, "notes": ["A learned potential took the relaxation's first steps, and DFT finished it. No distortion of lower symmetry was looked for, except any that an order of spins or orbitals brings, so the crystal may be unstable against one.", "The hull is built from a list of measured and predicted phases of these elements, in the same method. Most of those were relaxed by a learned potential and then loosely by DFT, which in a few left the potential's cell as it was.", "A label such as Br1 counts that element's sites, in the structure's order.", "The formation energy is relative to hcp Cd and solid Br₂.", "The gap of a halide in r²SCAN+rVV10 is typically 25 to 35% too narrow, by our tests."], "caution": "Some of these results are doubtful; see the notes after them.", "structure": {"cell": {"a": 3.98, "c": 12.567}, "sites": [["Cd", "2b", "1/3", "2/3", 0], ["Br", "2a", 0, 0, 0.1246], ["Br", "2b", "1/3", "2/3", 0.3753]], "relaxed_in": "r²SCAN+rVV10", "before_relaxation": {"source": "a calculated one from the Materials Project", "space_group": "P6_3mc", "cell": {"a": 4.02, "c": 12.936}, "sites": [["Cd", "2b", "1/3", "2/3", 0], ["Br", "2a", 0, 0, 0.1209], ["Br", "2b", "1/3", "2/3", 0.3792]]}}, "values": {"formation_energy_eV_per_atom": -1.048, "energy_above_hull_meV_per_atom": 0, "cohesive_energy_eV_per_atom": 2.48, "band_gap_eV": 3.45, "gap_is_direct": true, "least_direct_gap_eV": 3.45, "density_g_per_cm3": 5.24, "volume_Å3_per_atom": 28.74, "magnetic_order": "none", "dimensions_of_bonding": 2, "is_polar": true, "nearest_neighbours_Å": {"Cd–Br": 2.78}, "neighbours": {"Cd": "6 Br at 2.78 Å [CdBr₆ octahedron]", "Br1": "3 Cd at 2.78 Å", "Br2": "3 Cd at 2.78 Å"}, "shortest_distances_of_other_pairs_Å": {"Cd–Cd": 3.98}, "lowest_mixture_of_other_formulas": [{"formula": "Cd13Br28", "space_group": "Cm", "share_of_atoms": 0.911, "formation_energy_eV_per_atom": -0.97, "structure_is_by_analogy": true}, {"formula": "CdBr", "space_group": "I4/mmm", "share_of_atoms": 0.089, "formation_energy_eV_per_atom": -0.714, "structure_is_by_analogy": true}], "energy_above_that_mixture_meV_per_atom": -101}, "measured": ["Measured at an unlisted temperature: a = 3.985 Å and c = 12.561 Å (Mitchell, Zeitschrift für Kristallographie 117, 309, 1962; COD 8104257). The relaxed volume is 0.2% smaller. Only the cell is compared, since that entry's coordinates are uncertain.", "Measured on CdBr2 (R-3m): band gap 4.47 eV.", "Measured on CdBr2 (R-3m): band gap 4.5 eV.", "Measured on CdBr2 (R-3m): cohesive energy 2.25 eV per atom (heats of formation).", "Measured on CdBr2 (R-3m): cohesive energy 2.27 eV per atom.", "Measured on CdBr2 (hexagonal): density 5.192 g/cm³.", "Measured on CdBr2 (R-3m): density 5192 kg/m³ (298 K).", "Measured on CdBr2 (C19, R-3m): density 5.192 g/cm³.", "Measured on CdBr2 (R-3m): formation enthalpy -314 kJ/mol (298 K).", "Measured on CdBr2 (hexagonal): formation enthalpy -316.2 kJ/mol, or -1.092 eV/atom (298 K).", "Measured on CdBr2 (C19, R-3m): formation enthalpy -314.3 kJ/mol (298 K)."], "notes_on_the_results": {"notes": ["Through its 6 Br, Cd shares edges with 6 Cd.", "The strongest bonds, judged by their lengths, form layers, and the shortest contact between those is Br–Br at 3.90 Å.", "Another structure of this formula, one from the Materials Project in space group R-3m, is level with the crystal, and has nearly the same volume.", "The relaxed crystal is itself among the listed phases, one from the Materials Project, and the Materials Project or the COD lists a sample in its space group.", "No moments survive from a start with parallel spins.", "The band gap is direct, at Γ. The valence bands are as high at a point near k = (0.1, 0, 0), to within 0.01 eV. Here k is in the reciprocal axes of the conventional cell."]}, "run_times": {"relaxation_and_ground_state": ["r²SCAN+rVV10 single point (6 atoms, 72 k-points, spin-polarised): 9 s on 4 vCPUs (AMD EPYC).", "r²SCAN+rVV10 relaxation, 2 runs (6 atoms): 11 s (72 k-points, 6 steps) and 11 s (300 k-points, 3 steps) on 4 vCPUs (AMD EPYC).", "r²SCAN+rVV10 single point with band energies, 2 runs (6 atoms, 72 k-points): 6 s (bands at 13 k-points) and 10 s (bands at 64 k-points) on 4 vCPUs (AMD EPYC).", "Together these used 3.1 vCPU-minutes."]}}